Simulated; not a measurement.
{"film": "amorphous In–Ga–Zn oxide (In:Ga:Zn = 2:1:2)", "defect": "one H in an oxygen vacancy", "method": "Plane-wave PAW DFT in VASP 6.6.1, with the potentials In_d, Ga_d_GW, Zn, O and H, at 450 eV, in a periodic amorphous cell of about 72 metal atoms, made self-consistent at the one k-point (¼, ¼, ¼). Each run begins with a rough one in PBEsol, which in a charged cell gives a BRMIX warning, as it starts from neutral atoms. Every run is a single point at a structure that r²SCAN relaxed in our DFT code, in a cell that a learned potential had quenched. A defect's structure is a minimum from a search about one site. It needn't be the lowest there, nor its charge the stable one. The cell has one defect for about 100 O, and a uniform background cancels any charge. Its O are matched to the perfect film's by the least movement, which also names any vacant site, and a distance from the defect is from the nearest of that site and its H. r²SCAN and LAK are meta-GGAs, and HSE06 is a screened hybrid. A shift is a core electron's binding energy, as XPS sees it, less its element's mean in the perfect cell. An initial-state shift has no hole, and is that of the depth of r²SCAN's 1s level, for the metals too. A shift with the hole comes from the cost in total energy of taking an electron from one atom's O 1s, In 3d, Ga 2p or Zn 2p shell and out of the cell, while the valence electrons relax, without spin, and the atoms and the other core electrons are held. That cost less the 1s level's depth is set against its mean over eight O, or two atoms of that metal, drawn at random from the perfect cell, and the difference is added to the initial-state shift. A defect's cell is aligned with the perfect one on the levels of the half of the atoms that lie furthest from the defect. The atoms described are any hydroxyl's O, the nearest metal to any H on metal and, where electrons are trapped, the nearby metal or pair of metals whose spheres gain most s electrons in r²SCAN. Beside an H, those must also match the metals that hold the electrons in our DFT code. If that leaves no O or no metal, the most changed one is added, which is that within 4 Å whose 1s level the defect moves most, up or down. In, Ga and Zn count as bonded to O within 2.65, 2.35 and 2.5 Å, and to H within 2.45, 2.2 and 2.25, and H to O within 1.3.", "film's_making": "The film is modelled by 7 cubic, periodic and stoichiometric cells of 161 atoms, with no surface and no hydrogen of their own. A learned potential cooled each from a melt, at 10 K/ps from 1,900 to 700 K, at no pressure. 1 more of this film's cells was dropped for beginning to crystallise. r²SCAN relaxed the cells to zero pressure, though a cube keeps a shear stress of about 1 GPa, and aged them: it put a vacancy (neutral, and +2) or a proton at each O, or a hydride beside each metal atom, relaxed, undid that and relaxed again, and kept any form that was over 0.04 eV lower with no O–O or metal–metal bond. A wider search can still find lower ones. A sputtered or ALD film isn't made so, and its structure may differ.", "known_errors": "An initial-state shift can have the wrong sign beside a defect: in our first 450 or so defects, r²SCAN's hole added 0.4 to 1.0 eV at a hydroxyl, and took 0.3 to 1.0 eV from a metal with trapped electrons, 0.2 ± 0.1 from a hydride's metal and 0.1 ± 0.2 from an O beside a vacancy. Beside a charged defect that was alone, with no free carriers, the shifts would be roughly 0.2 eV higher for each positive charge and lower for each negative one, which can be 100% of them, and that isn't added. The few drawn atoms leave the zero of the shifts with a hole unsure by about 0.04 eV, or 8% of a shift of 0.5 eV. In five defects' cells, a cutoff of 600 eV or four k-points moved r²SCAN's shifts by at most 0.01 eV, or 2% of their mean size. Between gases, such shifts were within about 5% of those of PySCF with all electrons, though each metal had only two or three gases. No larger cell was tried, and no second code has repeated a film.", "lab_check": "Against hydroxyls' measured O 1s shifts in eight crystalline hydroxides and oxyhydroxides, r²SCAN's were 14% (0.16 eV) off on average, mostly too small, which passes our bar of 25%. LAK's and HSE06's were 12% off. In amorphous InGaZnO₄, ZnGa₂O₄ and ZnAl₂O₄, seven separations of O 1s from a metal's line, less the same in that metal's own oxide, were 92% (0.23 eV) off in r²SCAN, which misses that bar, though the sources themselves scatter by 0.1 to 0.3 eV. The shifts of metal–metal bonds in GaSe and InSe had the right sign and were 33% too small, but are too few for a test. No shift at a vacancy or a hydride was checked.", "series": "XPS shifts: single H atoms in oxygen vacancies in amorphous In–Ga–Zn oxide (In:Ga:Zn = 2:1:2)", "cell": {"name": "cell 6, site 87, from a later search", "atoms_with_no_defect": "In28 Ga14 Zn28 O91", "side_Å": 12.82, "film's_density_g/cm³": 6.03}, "charge": "−1", "hydrogen_is": "H on metal", "metals_about_the_vacant_site_in_the_perfect_film": "In3Zn", "atoms_within_4_Å_of_the_defect_or_described_below,_by_their_numbers_in_this_cell,_xyz_in_Å": "the vacant site: -0.58 1.97 0.51; H 160: 0.00 0.00 0.00; Zn 46: -0.77 3.28 1.52; In 0: 0.67 2.12 -0.59; In 14: -0.53 -0.33 1.72; Zn 69: -1.10 -1.26 -1.30; In 12: -2.62 1.82 -0.02; O 145: -1.04 -2.16 0.50; O 137: 2.24 0.45 -1.09; O 93: -2.49 0.52 1.57; O 79: 1.46 1.07 2.15; O 128: -2.46 0.15 -1.31; O 156: -2.73 3.74 0.94; Zn 57: 1.34 -0.07 -2.78; O 76: -1.64 2.82 3.33; O 141: 0.02 1.57 -2.71; O 70: 0.19 -1.71 -2.64; O 94: -2.54 3.15 -1.91; O 152: 0.19 4.94 1.90; O 89: 0.56 4.29 -1.67; O 142: 0.78 -1.99 2.64; O 88: 2.75 2.99 -0.20; In 15: 0.53 -3.37 1.18; Zn 55: 2.84 2.34 1.71; O 86: 1.97 -3.09 -0.30; In 23: 3.40 -1.37 -0.54; Ga 35: -1.25 4.44 -2.32; In 3: 2.26 -0.51 3.17; O 138: -1.15 -0.43 3.74", "about_this_form": ["A wider search in r²SCAN has since found a lower form at this site and charge.", "In r²SCAN this form's highest filled level lies over the conduction edge or within 0.3 eV of it, so in a larger cell the band may take its electrons.", "Its H is bonded as at charge +1, and metals nearby trap the two further electrons. Except in Ga-rich films with no In, such forms nearly always lie over their site's form at +1 in HSE06, even with the Fermi level at the conduction edge."], "atoms": [{"line": "O 1s of atom 76", "is": "the most changed O within 4 Å", "neighbours_(and_how_many_O_each_metal_has)": "Ga at 1.81 Å (4 O), Zn at 2.06 Å (3 O), In at 2.44 Å (6 O), In at 2.44 Å (6 O)", "from_the_defect_Å": 3.13, "in_the_perfect_film": "Ga at 1.85 Å (5 O), Zn at 1.97 Å (4 O), In at 2.20 Å (6 O), In at 2.58 Å (6 O)", "moved_from_there_Å": 0.47, "initial-state_shift_in_r²SCAN_eV": 0.2, "of_which_the_change_from_the_perfect_film_eV": 0.67, "shift_with_the_hole_eV": {"r²SCAN": 0.11, "LAK": 0.14, "HSE06": 0.11}}, {"line": "In 3d of atom 14", "is": "the nearest metal to an H on metal", "neighbours": "O at 2.11, 2.14, 2.25, 2.30 and 2.47 Å; H at 1.84 Å; nearest metal In at 3.15 Å", "from_the_defect_Å": 1.84, "in_the_perfect_film": "O at 2.14, 2.15, 2.20, 2.24, 2.28 and 2.41 Å; nearest metal In at 3.18 Å", "moved_from_there_Å": 0.48, "initial-state_shift_in_r²SCAN_eV": -0.04, "of_which_the_change_from_the_perfect_film_eV": -0.32, "shift_with_the_hole_eV": {"r²SCAN": -0.26, "LAK": -0.27, "HSE06": -0.31}}, {"line": "In 3d of atom 0", "is": "a metal with a share of the trapped electrons", "neighbours": "O at 2.28, 2.29, 2.34 and 2.42 Å; H at 2.30 Å; nearest metal Zn at 2.81 Å", "from_the_defect_Å": 1.68, "in_the_perfect_film": "O at 2.08, 2.15, 2.15, 2.18 and 2.19 Å; nearest metal Zn at 3.05 Å", "moved_from_there_Å": 0.42, "s_electrons_gained_in_r²SCAN": 0.14, "initial-state_shift_in_r²SCAN_eV": 0.48, "of_which_the_change_from_the_perfect_film_eV": 0.25, "shift_with_the_hole_eV": {"r²SCAN": -0.17, "LAK": -0.12, "HSE06": -0.22}}], "other_atoms_within_4_Å": {"columns": "the atom (and its neighbours), its distance from the defect in Å, its initial-state shift in r²SCAN, and the change in that from the perfect film, in eV", "rows": ["Zn 46 (3 O, was 4 O) 1.66 0.82 0.65", "Zn 69 (4 O and 1 H, was 4 O) 2.12 -0.03 -0.07", "In 12 (5 O, was 6 O) 2.12 -0.03 0.28", "O 145 (In3Zn) 2.45 -0.14 -0.57", "O 137 (In3Zn) 2.53 -0.19 -0.27", "O 93 (In3) 2.63 -0.60 -0.01", "O 79 (In2Zn) 2.76 -0.46 -0.30", "O 128 (In2Zn) 2.79 -0.31 -0.01", "O 156 (In3Zn) 2.82 0.01 0.36", "Zn 57 (5 O) 3.09 -0.25 -0.14", "O 141 (In2GaZn) 3.13 -0.50 -0.14", "O 70 (In2Zn2) 3.15 0.03 -0.04", "O 94 (In3Ga) 3.33 0.28 0.14", "O 152 (GaZn2, was InGaZn2) 3.36 0.14 -0.29", "O 89 (In3Ga, was In2Ga) 3.38 0.34 0.07", "O 142 (In3Zn) 3.40 0.08 -0.44", "O 88 (In2Zn2) 3.55 0.11 -0.13", "In 15 (4 O) 3.61 0.15 -0.26", "Zn 55 (4 O) 3.64 0.02 -0.02", "O 86 (In3Ga) 3.67 0.56 -0.17", "In 23 (6 O) 3.70 0.29 -0.14", "Ga 35 (4 O) 3.81 0.25 0.17", "In 3 (5 O) 3.93 -0.26 -0.28", "O 138 (In2Zn2, was In2GaZn) 3.93 -0.60 -0.36"]}, "initial-state_shifts_in_r²SCAN_of_the_cell's_90_O": {"mean_change_from_the_perfect_film_of_the_16_within_4_Å_eV": -0.09, "greatest_eV": {"here": 0.86, "at_the_same_sites_in_the_perfect_film": 0.73}, "number_over_+0.8_eV": {"here": 1, "at_the_same_sites_in_the_perfect_film": 0}}, "rough_addition_to_the_shifts_beside_the_defect_if_it_were_alone,_with_no_background_or_free_carriers,_as_a_point_charge_in_the_film's_calculated_static_permittivity_eV": -0.2, "mean_seconds_for_one_hole_on_16_vCPUs,_with_the_last_two_starting_from_r²SCAN's_orbitals": {"the start in PBEsol": 261, "r²SCAN": 409, "LAK": 620, "HSE06": 2989}, "run_times": ["r²SCAN ground state, with core levels and field gradients, in VASP, 2 runs (161 atoms): 481 to 526 s each on 16 vCPUs (AMD EPYC, Intel Xeon).", "single points with a core hole in r²SCAN, then LAK, then HSE06, in VASP, 3 runs (161 atoms): 3,850 to 4,844 s each on 16 vCPUs (AMD EPYC).", "LAK ground state, with core levels and field gradients, in VASP (161 atoms): 414 s on 16 vCPUs (AMD EPYC).", "HSE06 ground state, with core levels and field gradients, in VASP (161 atoms): 2,873 s on 16 vCPUs (AMD EPYC)."]}